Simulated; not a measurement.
{"formula": "PbCO3", "space_group": "Pnma", "property": "relaxed structure and ground state", "method": {"name": "revPBE+D3", "program": "dft", "in_general": "The crystal is relaxed with density functional theory in a plane-wave PAW code, using revPBE+D3, with spin. That is revPBE, a GGA functional, with the D3(BJ) correction for dispersion forces. DFT starts from a learned potential's guess (PET-MAD or PET-OMat) where that lies near the starting structure, and from the starting structure too where the guess goes far. A few collinear magnetic orders are tried wherever a moment survives, and the relaxation keeps the starting symmetry unless such an order lowers it. All this is at 0 K, for perfectly ordered crystals, without zero-point energy, spin–orbit coupling or a Hubbard U.", "caveats": ["Spin–orbit coupling, which is left out, may narrow this gap. In our tests on 186 insulators with lead, pooled over methods from PBE and r²SCAN to hybrids and G₀W₀, it took 0.3 eV off the gap in the median, and up to 1.4."]}, "caution": "Some of these results are doubtful; see the notes after them.", "values": {"volume_Å3_per_atom": 14.35, "density_g_per_cm3": 6.18, "formation_energy_eV_per_atom": -1.388, "band_gap_eV": 3.33, "least_direct_gap_eV": 3.33, "magnetic_order": "none"}, "structure": {"cell": {"a": 6.244, "b": 5.293, "c": 8.684}, "sites": [["Pb", "4c", 0.2454, 0.25, 0.0828], ["C", "4c", 0.0861, 0.25, 0.7391], ["O", "4c", 0.0955, 0.25, 0.5895], ["O", "8d", 0.0887, 0.0374, 0.8143]], "relaxed_in": "revPBE+D3", "starting_structure": "a measured one from the Crystallography Open Database", "before_relaxation": {"space_group": "Pnma", "cell": {"a": 6.141, "b": 5.179, "c": 8.492}, "sites": [["Pb", "4c", 0.2456, 0.25, 0.083], ["C", "4c", 0.0872, 0.25, 0.7378], ["O", "4c", 0.0965, 0.25, 0.587], ["O", "8d", 0.0889, 0.0356, 0.814]]}}, "measured": ["Measured at an unlisted temperature: a = 6.141 Å, b = 5.179 Å and c = 8.492 Å (Chevrier et al., Zeitschrift für Kristallographie, 1992; COD 9008411). The relaxed volume is 6.3% larger. In the measured cell, the relaxed fractional coordinates put every atom within 0.03 Å of its measured place."], "notes_on_the_results": {"notes": ["Relaxed PbCO₃: space group Pnma, 20 atoms in the primitive cell, 14.35 Å³ per atom, 6.18 g/cm³", "Neighbours: Pb has 9 O at 2.65 to 2.83 Å. C has 3 O at 1.30 Å. O1 has 1 C at 1.30 Å and 3 Pb (1 at 2.65 and 2 at 2.83 Å). O2 has 1 C at 1.30 Å and 3 Pb (2 at 2.73 and 1 at 2.77 Å). The shortest Pb–C distance is 3.15 Å.", "Formation energy: −1.388 eV per atom, from fcc Pb (space group Fm-3m), graphite (space group P6_3/mmc) and O₂ molecules.", "D3's coefficients for Pb aren't steady in this crystal. As its lengths go from 85% to 102%, their change moves D3's energy by 34 meV per atom, by the program s-dftd3. In our tests of HSE06+D3, crystals in which it moved by over 8 meV per atom typically came out 2% larger in volume than in r²SCAN+rVV10, and others 3% smaller. So this cell and its energy may be false.", "Magnetism: no moments survive from a start with parallel spins.", "Band gap (revPBE+D3): 3.33 eV, direct, at Γ. Spin–orbit coupling, which is left out, may narrow this gap. In our tests on 186 insulators with lead, pooled over methods from PBE and r²SCAN to hybrids and G₀W₀, it took 0.3 eV off the gap in the median, and up to 1.4."], "on_the_method": {"caveats": ["D3's coefficients for Pb aren't steady in this crystal. As its lengths go from 85% to 102%, their change moves D3's energy by 34 meV per atom, by the program s-dftd3. In our tests of HSE06+D3, crystals in which it moved by over 8 meV per atom typically came out 2% larger in volume than in r²SCAN+rVV10, and others 3% smaller. So this cell and its energy may be false.", "D3's coefficients change steeply with this crystal's size, which may have given it a false cell, energy, modulus or magnetic order."]}}, "run_times": {"this_calculation": ["revPBE+D3 single point (20 atoms, 36 k-points, spin-polarised): 12 s on 4 vCPUs (Intel Xeon).", "revPBE+D3 relaxation (20 atoms, 36 k-points, 11 steps): 19 s on 4 vCPUs (Intel Xeon).", "revPBE+D3 relaxation (20 atoms, 120 k-points, 3 steps): 9 s on 16 vCPUs (Intel Xeon).", "revPBE+D3 single point with band energies (20 atoms, 36 k-points, bands at 73 k-points): 5 s on 16 vCPUs (AMD EPYC).", "revPBE+D3 single point with band energies (20 atoms, 36 k-points, bands at 11 k-points): 10 s on 4 vCPUs (Intel Xeon).", "s-dftd3, D3 dispersion energies at several volumes (20 atoms): 1 s on 4 vCPUs (AMD EPYC).", "Together these used 6.5 vCPU-minutes."]}}